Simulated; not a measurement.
{"formula": "La3Rh2PdSn3", "space_group": "P-62m", "property": "Bader charges", "method": {"name": "r²SCAN, with Bader's analysis of the density", "program": "our DFT code", "known_error": "In our tests on over 100 crystals, our DFT code's and VASP's mean charges of an element differed by 0.01 e in the median, and by about 0.3 e at most, in perchlorates, where our DFT code's match a calculation with all the electrons."}, "notes": ["A Bader charge is not an oxidation state: in a salt it's usually smaller, and in an alloy it also counts how the atoms share the space.", "Our own script averages the atoms' charges, and gives any maximum of the density on a bond between two like atoms of a non-metal or metalloid to those atoms.", "Electrons between the atoms, as in an electride, count as an atom's unless the density has a maximum there.", "The values leave out spin–orbit coupling."], "structure": {"cell": {"a": 7.576, "c": 4.218}, "sites": [["La", "3f", 0.4192, 0, 0], ["Rh", "2d", "1/3", "2/3", 0.5], ["Pd", "1a", 0, 0, 0], ["Sn", "3g", 0.751, 0, 0.5]], "relaxed_in": "r²SCAN", "starting_structure": "a calculated one from the Open Quantum Materials Database"}, "values": {"mean_charges_e": {"La": 1.41, "Rh": -1.26, "Pd": -0.97, "Sn": -0.25}, "mean_basin_volumes_Å3": {"La": 21.8, "Rh": 24.5, "Pd": 21.4, "Sn": 24.6}}, "ground_state": {"method": "r²SCAN", "program": "our DFT code", "energy_above_hull_meV_per_atom": 20, "magnetic_order": "none"}, "run_times": {"this_property": ["Our DFT code, r²SCAN single point with Bader charges (9 atoms, 588 k-points): 39 s on 4 vCPUs (Intel Xeon)."]}}